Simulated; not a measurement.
{"formula": "NbP2S6", "space_group": "P1", "property": "lattice thermal conductivity", "of": {"temperature_K": 300}, "method": {"name": "the phonons' Boltzmann equation with three-phonon, four-phonon and isotope scattering but none by spins, and wave-like tunnelling between branches, on forces from r²SCAN+rVV10", "program": "The DFT code, phono3py 4.13 and FourPhonon 1.3, with our own scripts for the force constants", "known_error": "In our test of r²SCAN+rVV10 near 300 K on 14 crystals of layers or chains, and none of molecules, it was typically a factor of 1.4 from the measured value, and mostly too high. None of those was a metal or a magnet, or held hydrogen."}, "notes": ["The crystal is taken as perfectly ordered, and any mixing of its elements on one kind of site, as in a solid solution, would usually lower the conductivity, and greatly if their masses differ widely.", "The conductivity is a mean over directions, for the perfect lattice as it is at 0 K, whether or not that survives to this temperature.", "The force constants were fitted to the forces in 294 randomly displaced supercells, with Born charges found by perturbation theory with PBEsol+U, on the crystal as relaxed in that, with a U of 3.5 eV on Nb.", "Across weak bonds the value is the least sure: in three layered crystals, other random supercells moved it by 11 to 24%, and the ratio of the best direction to the worst by up to 37%.", "The forces are those of the ferromagnetic state that was calculated, at 0 K. Heat that the spins carry is left out, and so is their scattering of phonons. That scattering would lower the lattice's part, above all where the spins are disordered. In our test at 300 K, MnF₂, MnO and MnTe, and NiO and Fe₂O₃ with a U, came out at 0.7 to 1.4 times their measured conductivities, but Cr₂O₃ at 3.4 times.", "The strongest bonds set the cubic forces' share, which says little of a loosely held atom.", "The carriers' medians are weighted by the heat that each mode carries, and that of the free path needn't be the product of the other two. These medians follow whichever modes still carry the heat, so more scattering can raise them.", "The carriers' speed along a direction is only its part that way, and the figures that name no direction are of the mean.", "Branches are counted from the lowest at each wavevector.", "The phonons' mesh has 1,089 wavevectors, and a listed mode's share of the heat is that of all its equivalent wavevectors together. The modes nearest Γ also stand for the longer waves that the mesh misses, so their shares, and those of the lowest frequencies, depend on the mesh.", "Tunnelling between branches is in the conductivity, and is left out of the shares of the heat and of the medians.", "An element's sites are numbered in the order in which the structure lists them.", "The heat capacity and the diffusivity too are the vibrations' alone.", "Wavevectors q are in the reciprocal axes of the conventional cell.", "The remaining notes are on the crystal's structure and ground state.", "Without a U, the gap in r²SCAN+rVV10 of a compound with moments on an open d shell can be several times too narrow.", "r²SCAN+rVV10 can choose the wrong magnetic order, or give one to a crystal that really has none."], "caution": "The crystal's structure or ground state is in some doubt; see the notes after the results.", "values": {"conductivity_W_per_m_K": 3.9, "conductivity_by_axis_W_per_m_K": {"a": 5.2, "b": 5.2, "c": 2.2}, "principal_conductivities_W_per_m_K": [1.3, 5.1, 5.4], "isotopically_pure_conductivity_W_per_m_K": 3.9, "conductivity_in_100_nm_grains_W_per_m_K": 2.5, "conductivity_by_axis_within_one_100_nm_grain_W_per_m_K": {"a": 3.3, "b": 3.4, "c": 1.4}, "frequency_below_which_heat_is_carried_in_100_nm_grains_cm-1": {"50%": 53, "90%": 104}, "percent_of_heat_by_the_lowest_three_branches_in_100_nm_grains": 88, "lattice_thermal_diffusivity_mm2_per_s": 2.5, "isochoric_heat_capacity_MJ_per_m3_K": 1.58, "heat_carriers": {"median_free_path_nm": 45, "median_speed_km_per_s": 2.6, "median_lifetime_ps": 15, "percent_of_heat_capacity_that_carries_half_the_heat": 1.1}, "heat_carriers_along_the_best_direction": {"median_speed_km_per_s": 2.3, "median_lifetime_ps": 15, "percent_of_heat_capacity_that_carries_half_the_heat": 0.72}, "heat_carriers_along_the_worst_direction": {"median_speed_km_per_s": 1.6, "median_lifetime_ps": 25, "percent_of_heat_capacity_that_carries_half_the_heat": 0.26}, "frequency_below_which_heat_is_carried_cm-1": {"50%": 44, "90%": 86}, "percent_of_heat_by_frequency_cm-1": {"0 to 20": 11, "20 to 40": 34, "40 to 60": 28, "60 to 80": 15, "80 to 100": 5, "100 to 120": 2, "120 to 140": 1, "over 140": 4}, "percent_of_heat_by_branch": {"1": 24, "2": 30, "3": 38, "4": 2, "5": 0, "6": 1, "7 to 27": 5}, "modes_that_carry_the_most_heat": [{"branch": 3, "at": "q = (0, 1/11, 0)", "equivalent_wavevectors": 2, "frequency_cm-1": 29, "speed_km_per_s": 4.9, "lifetime_ps": 66, "percent_of_heat": 2.8}, {"branch": 3, "at": "q = (1/11, 1/11, 1/9)", "equivalent_wavevectors": 2, "frequency_cm-1": 30, "speed_km_per_s": 4.8, "lifetime_ps": 46, "percent_of_heat": 2.0}, {"branch": 3, "at": "q = (1/11, 0, 0)", "equivalent_wavevectors": 2, "frequency_cm-1": 30, "speed_km_per_s": 5.0, "lifetime_ps": 43, "percent_of_heat": 2.0}, {"branch": 3, "at": "q = (0, 1/11, 1/9)", "equivalent_wavevectors": 2, "frequency_cm-1": 31, "speed_km_per_s": 4.7, "lifetime_ps": 50, "percent_of_heat": 1.9}, {"branch": 3, "at": "q = (1/11, 1/11, 0)", "equivalent_wavevectors": 2, "frequency_cm-1": 30, "speed_km_per_s": 4.8, "lifetime_ps": 46, "percent_of_heat": 1.8}, {"branch": 3, "at": "q = (1/11, 0, 1/9)", "equivalent_wavevectors": 2, "frequency_cm-1": 32, "speed_km_per_s": 4.8, "lifetime_ps": 36, "percent_of_heat": 1.4}, {"branch": 2, "at": "q = (1/11, 0, 0)", "equivalent_wavevectors": 2, "frequency_cm-1": 18, "speed_km_per_s": 2.8, "lifetime_ps": 97, "percent_of_heat": 1.4}, {"branch": 3, "at": "q = (0, 0, 1/9)", "equivalent_wavevectors": 2, "frequency_cm-1": 19, "speed_km_per_s": 3.2, "lifetime_ps": 73, "percent_of_heat": 1.3}], "heat_capacity_weighted_anharmonic_linewidth_percent_of_frequency": 1.5, "cubic_forces_at_classical_thermal_displacements_percent_of_harmonic": 17, "four_phonon_percent_of_heat_carrying_phonons_scattering": 6, "tunnelling_percent_of_conductivity": 2}, "structure": {"cell": {"a": 5.988, "b": 6.06, "c": 7.207, "alpha": 65.69, "beta": 65.79, "gamma": 60.43}, "sites": [["Nb", "1a", 0, 0, 0], ["P", "1a", 0.6274, 0.5848, 0.1709], ["P", "1a", 0.7315, 0.6981, 0.8272], ["S", "1a", 0.0767, 0.3885, 0.7439], ["S", "1a", 0.2592, 0.868, 0.252], ["S", "1a", 0.4226, 0.7434, 0.7506], ["S", "1a", 0.6164, 0.2216, 0.2549], ["S", "1a", 0.7933, 0.033, 0.7456], ["S", "1a", 0.9172, 0.5774, 0.2479]], "relaxed_in": "r²SCAN+rVV10", "starting_structure": "a calculated one from the Alexandria database"}, "ground_state": {"method": "r²SCAN+rVV10", "program": "dft", "energy_above_hull_meV_per_atom": 39, "magnetic_order": "ferromagnetic", "kind_of_order_is_decided_in_this_method": false}, "notes_on_the_results": {"notes": ["The direction of the lowest principal value lies 2° from the normal to a and b.", "The conductivity would be 7% higher without four-phonon scattering, and 2% lower in the relaxation-time approximation.", "Our own correction for the longest sound waves, which phono3py's mesh samples poorly, gives 11% of the conductivity.", "The grains' walls are taken to scatter every phonon. The conductivity in grains includes 0.08 W/(m K) of tunnelling, which was calculated again with the walls' scattering added to the modes' widths. The values by axis within one grain include tunnelling.", "By the fitted force constants, the lowest optical mode at Γ is 105 cm⁻¹, with 80% of its kinetic energy on S (42% on S1 and 15% on S5) and 14% on Nb; and the lowest mode of the waves that double the cell, at q = (0, 0, 1/2), is 29 cm⁻¹, moving the atoms mostly along b, with 53% of its kinetic energy on S, 29% on Nb and 18% on P. Under 40 cm⁻¹ the fit can be off by tens of cm⁻¹, and can hide a weak instability. A mode can be low because its atoms are heavy, so these shares needn't show which atom is held most loosely.", "A separate calculation of its harmonic spectrum, by frozen waves, found no imaginary mode at its own wavevectors.", "The remaining notes are on the crystal's structure and ground state.", "The crystal's relaxation began in space group R3 with 9 atoms in the primitive cell, and didn't keep that symmetry.", "The magnetic order is undecided, since the lowest states are too close to rank with confidence."]}, "run_times": {"this_property": ["Drawing of randomly displaced supercells: 2 s on 4 vCPUs (AMD EPYC).", "r²SCAN+rVV10 single point, 300 runs (spin-polarised): from 8 s (27 atoms, 9 k-points) to 66 s (45 atoms, 9 k-points) on 16 vCPUs, summing to 78 min.", "PBEsol+U single point, 4 runs (9 atoms, spin-polarised): from 13 s (60 k-points) to 18 s (36 k-points, light settings) on 4 vCPUs (Intel Xeon), summing to 59 s.", "PBEsol+U search for the lowest filling of the orbitals, 2 runs (9 atoms, 12 k-points, spin-polarised, light settings): 8 to 19 s each on 4 vCPUs (Intel Xeon).", "PBEsol+U relaxation, 2 runs (9 atoms, spin-polarised): 17 s (210 k-points, 2 steps) and 21 s (60 k-points, 11 steps) on 16 vCPUs (AMD EPYC).", "PBEsol+U single point with band energies, 3 runs (9 atoms, 210 k-points, spin-polarised): from 16 s (bands at 31 k-points) to 26 s (bands at 200 k-points) on 16 vCPUs, summing to 59 s.", "PBEsol+U DFPT permittivity and Born charges with their ground state (9 atoms, 144 k-points, further k-points of its own for the field's response, spin-polarised): 57 s on 16 vCPUs (AMD EPYC).", "phono3py and FourPhonon, phonon Boltzmann transport with three-phonon scattering and randomly sampled four-phonon processes, after a fit of force constants to given forces (9 atoms, 1,089 three-phonon q-points): 13 min on 16 vCPUs (AMD EPYC).", "Together these used 25 vCPU-hours."]}}